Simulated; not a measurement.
{"formula": "C10H10Cl4MnN2", "space_group": "C2/c", "property": "surface energy and band edges", "of": {"face": "(1 1 0)", "termination": "HCl, with Mn at 0.39 Å beneath it as cut"}, "method": {"name": "r²SCAN+rVV10 on a slab, with HSE06 for the band edges that are marked so", "program": "dft", "known_error": "Magnets with a gap are untested, and on ten faces of other crystals ionisation energies were on average 0.8 eV too low in r²SCAN and 0.4 eV off in HSE06, and up to 1.7 and 1.1 too low."}, "notes": ["The slab was started in the crystal's magnetic order, and no other was tried at the face.", "The band edges are the crystal's own, and leave out the face's states in the gap.", "Layers, chains or molecules can stay where the learned potential left them, with forces under the limit, so the outer atoms' moves are unsure.", "The moments are sizes, for each element's outermost atoms, however deep those lie. Each is within a sphere whose radius is about 0.4 of its atom's shortest bond, so a change in that bond at the face changes the value by that alone.", "The cut breaks 6.2 Mn–Cl (2.58 to 2.59 Å) bonds per nm², besides 6.2 H–Cl (2.38 to 2.55 Å) contacts, for the two new faces together.", "The slab's atoms weren't shaken in DFT, so any distortion that orders the orbitals at the face may have been missed. In our tests with a U on six faces whose ions have a choice of orbitals, shaking lowered two surface energies, by 12 and 23%.", "The slab is bare and stoichiometric. A learned potential (PET-OMat) chose its cut and starting positions, from which r²SCAN+rVV10 relaxed it, with its middle held. A reconstruction may have been missed.", "The remaining notes are on the crystal's structure and ground state.", "Without a U, the gap in r²SCAN+rVV10 of a compound with moments on an open d shell can be several times too narrow.", "r²SCAN+rVV10 can choose the wrong magnetic order, or give one to a crystal that really has none."], "caution": "The crystal's structure or ground state is in some doubt; see the notes after the results.", "values": {"surface_energy_J_per_m2": 0.3, "ionisation_energy_eV": 6.06, "electron_affinity_eV": 5.35, "ionisation_energy_hse06_eV": 7.01, "electron_affinity_hse06_eV": 5.05, "gap_at_face_eV": 0.58, "filled_surface_states_above_valence_top_eV": 0.13, "tensile_surface_stress_averaged_over_directions_N_per_m": -0.2, "outer_atoms_move_out_from_slab_middle_A": {"H": 0.09, "Cl": -0.03}, "moment_within_spheres_of_topmost_atoms_μB": {"Mn": 4.23}, "their_moment_within_spheres_in_the_crystal_μB": {"Mn": 4.42}}, "structure": {"cell": {"a": 15.368, "b": 12.605, "c": 6.797, "beta": 114.12}, "sites": [["N", "8f", 0.2316, 0.0842, 0.1419], ["H", "8f", 0.0501, 0.2485, 0.9069], ["H", "8f", 0.0754, 0.0899, 0.3258], ["H", "8f", 0.2165, 0.2437, 0.1862], ["H", "8f", 0.1994, 0.4132, 0.7415], ["H", "8f", 0.2422, 0.0769, 0.6005], ["Mn", "4e", 0, 0.419, 0.25], ["C", "8f", 0.0487, 0.0801, 0.835], ["C", "8f", 0.0891, 0.1747, 0.9395], ["C", "8f", 0.1028, 0.0132, 0.3958], ["C", "8f", 0.1812, 0.1744, 0.0949], ["C", "8f", 0.1952, 0.0088, 0.5488], ["Cl", "8f", 0.0998, 0.4394, 0.0233], ["Cl", "8f", 0.1115, 0.2831, 0.4825]], "relaxed_in": "r²SCAN+rVV10", "starting_structure": "a measured one from the Crystallography Open Database", "slab": {"atoms": 162, "thickness_A": 28.1, "surface_cell": {"a": 6.8, "b": 10.11, "gamma": 111.2}}}, "ground_state": {"method": "r²SCAN+rVV10", "program": "dft", "energy_above_hull_meV_per_atom": 181, "magnetic_order": "antiferromagnetic", "kind_of_order_is_decided_in_this_method": false}, "notes_on_the_results": {"notes": ["The remaining notes are on the crystal's structure and ground state.", "The magnetic order is undecided, since the lowest states are too close to rank with confidence.", "The gap depends on the order: in r²SCAN+rVV10 and on the same k-points, another state, with a net moment of 5.0 μB per formula unit, has a gap that is 0.06 eV narrower."]}, "run_times": {"this_property": ["The learned potential PET-OMat, first guess at the structure, which DFT may not use (54 atoms): 23 s on 4 vCPUs (AMD EPYC).", "The learned potential PET-OMat, screening and relaxations of candidate slabs, 6 runs: from 7 s (at most 96 atoms) to 24 min (at most 200 atoms, 12 faces) on 16 vCPUs, summing to 41 min.", "r²SCAN+rVV10 relaxation in a fixed cell, 8 runs (spin-polarised, cell with vacuum): from 2.4 min (108 atoms, 12 k-points, 10 steps) to 45 min (162 atoms, 6 k-points, 31 steps) on 16 vCPUs, summing to 2.6 h.", "r²SCAN+rVV10 relaxation in a fixed cell (270 atoms, 12 k-points, spin-polarised, cell with vacuum, 9 steps): 26 min on 32 vCPUs (Intel Xeon).", "r²SCAN+rVV10 single point, 14 runs (spin-polarised): from 24 s (54 atoms, 54 k-points) to 19 min (162 atoms, 24 k-points, cell with vacuum) on 16 vCPUs, summing to 63 min.", "r²SCAN+rVV10 single point (270 atoms, 24 k-points, spin-polarised, cell with vacuum): 26 min on 32 vCPUs (Intel Xeon).", "r²SCAN+rVV10 single point with band energies, 5 runs (spin-polarised): from 21 s (54 atoms, 12 k-points, bands at 1 k-point) to 17 min (270 atoms, 6 k-points, bands at 14 k-points, cell with vacuum) on 16 vCPUs, summing to 29 min.", "r²SCAN+rVV10 single point with band energies (270 atoms, 24 k-points, bands at 14 k-points, spin-polarised, cell with vacuum): 29 min on 32 vCPUs (Intel Xeon).", "HSE06 single point with band energies (54 atoms, 12 k-points, bands at 4 k-points, spin-polarised): 2.0 min on 16 vCPUs (Intel Xeon).", "HSE06 single point, 3 runs (spin-polarised, cell with vacuum): from 7.1 min (108 atoms, 6 k-points) to 16 min (162 atoms, 4 k-points) on 16 vCPUs (Intel Xeon), summing to 31 min.", "Together these used 130 vCPU-hours.", "These runs were for 4 cuts of its faces together."]}}